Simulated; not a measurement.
{"formula": "InAsO4", "space_group": "Cmcm", "property": "band gap", "method": {"name": "HSE06, without phonons or spin–orbit coupling, but for the values that name the coupling", "program": "dft", "known_error": "In our tests on 31 oxides and halides of Zn, Cd, Ga, In, Ge, Sn or Sb, HSE06's gap was nearly always narrower than the measured one, by 0.55 eV on average."}, "notes": ["Coordinates of k are in the reciprocal axes of the conventional cell."], "values": {"band_gap_eV": 3.49, "gap_type": "indirect", "valence_top_at": "zone-boundary point k = (0, 1, 0)", "conduction_bottom_at": "Γ", "least_direct_gap_eV": 3.67, "least_direct_gap_at": "Γ", "band_gap_with_spin_orbit_eV": 3.49}, "structure": {"cell": {"a": 5.587, "b": 8.2, "c": 6.863}, "sites": [["In", "4a", 0, 0, 0], ["As", "4c", 0, 0.3547, 0.25], ["O", "8f", 0, 0.2525, 0.0405], ["O", "8g", 0.2495, 0.9763, 0.25]], "relaxed_in": "r²SCAN", "starting_structure": "a calculated one, made by putting other elements into a structure from the Materials Project or the Crystallography Open Database and relaxing it with the learned potential PET-OMat"}, "ground_state": {"method": "r²SCAN", "program": "dft", "energy_above_hull_meV_per_atom": 0, "band_gap_eV": 2.32, "magnetic_order": "none"}, "notes_on_the_results": {"notes": ["Spin–orbit coupling doesn't change the gap in r²SCAN on this structure, and so is taken not to change HSE06's."]}, "run_times": {"this_property": ["HSE06 single point with band energies (12 atoms, 64 k-points, bands at 1 k-point): 28 s on 16 vCPUs (Intel Xeon).", "r²SCAN+SOC single point with band energies (12 atoms, 60 k-points, with a search for the band edges over many further k-points): 10 s on 16 vCPUs (AMD EPYC).", "Together these used 10 vCPU-minutes.", "Of these, the runs added for a study of the band edges with spin–orbit coupling (methods run: r²SCAN+SOC) used 2.7 vCPU-minutes.", "A calculation may also rest on runs that weren't added for it."]}}